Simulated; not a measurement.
{"formula": "CsNa2Gd2(BO3)(PO4)2", "space_group": "Cmcm", "property": "magnetic ground state among collinear orders", "method": {"name": "r²SCAN", "program": "dft", "known_error": "On compounds whose moments are Gd's in our tests, it told rightly whether a magnet has a net moment or is an antiferromagnet in 74 of 88, and gave a net moment to 14 of the 68 antiferromagnets. Its competing phases and elements may have used any of our builds. Put on one zero, their energies agreed within 0.13 meV per atom in nine of ten, but about one magnetic run in fifty ended in another state."}, "notes": ["The moments are spins alone, and a site's is that within a sphere whose radius is about 0.4 of its atom's shortest bond.", "The gap in r²SCAN is typically 20 to 30% too narrow, by our tests."], "caution": "Some of these results are doubtful; see the notes after them.", "values": {"magnetic_order": "antiferromagnetic", "kind_of_order_is_decided_in_this_method": true, "net_moment_μB_per_formula_unit": 0.0, "site_moments_μB": {"Gd": [6.86, -6.86]}, "list_of_orders": [{"order": "the ground state's order (spins opposed in all of the Gd–Gd pairs at 3.67 Å, all at 4.74 Å and all at 5.34 Å)", "energy_meV_per_magnetic_atom": -1.1}, {"order": "spins opposed in all of the Gd–Gd pairs at 3.67 Å, all at 4.74 Å and half at 5.34 Å", "energy_meV_per_magnetic_atom": -1.1}, {"order": "spins opposed in all of the Gd–Gd pairs at 3.67 Å, all at 4.74 Å and none at 5.34 Å", "energy_meV_per_magnetic_atom": -1.0}, {"order": "spins opposed in all of the Gd–Gd pairs at 3.67 Å, none at 4.74 Å and all at 5.34 Å", "energy_meV_per_magnetic_atom": -0.9}, {"order": "parallel spins", "energy_meV_per_magnetic_atom": 0}]}, "structure": {"cell": {"a": 7.033, "b": 15.176, "c": 10.674}, "sites": [["Cs", "4c", 0, 0.0169, 0.25], ["Na", "8g", 0.241, 0.2599, 0.25], ["Gd", "8f", 0, 0.3808, 0.0281], ["B", "4c", 0, 0.4814, 0.25], ["P", "8f", 0, 0.1837, 0.525], ["O", "4c", 0, 0.3896, 0.25], ["O", "8f", 0, 0.224, 0.1076], ["O", "8f", 0, 0.2638, 0.6153], ["O", "8f", 0, 0.4777, 0.6354], ["O", "16h", 0.1774, 0.1271, 0.5491]], "relaxed_in": "r²SCAN", "starting_structure": "a calculated one from the Open Quantum Materials Database"}, "ground_state": {"method": "r²SCAN", "program": "dft", "energy_above_hull_meV_per_atom": 0}, "notes_on_the_results": {"notes": ["By their coarse meshes of k-points, the list's energies can be several meV off.", "Spins are opposed in all of the Gd–Gd pairs at 3.67 Å and in all at 4.74 Å. The spins form (111) layers 1.0 to 1.6 Å apart, two up and two down. The pairs that O bridges at over 140° are Gd–O–Gd at 4.74 Å (174°), all opposed.", "This is the lowest state found from 13 collinear starts. The list's distances and energies, per Gd, are from rougher runs with fewer k-points, on the structure relaxed from parallel spins. With the full k-points, and relaxed only where that promised a gain, this state lies 1.1 meV per Gd below parallel spins. Relaxing this order promised next to no gain, so its structure is the one to which the parallel start relaxed. The list leaves out further states, from −0.9 up."]}}